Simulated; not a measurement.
{"material": "I-4 Ti₃Ge(101) on P4₂/mnm TaO₂(100)", "family": "joints between two conductors", "design": {"substrate": "TaO2", "film": "Ti3Ge", "fit": 1}, "method": "One abrupt interface between two stoichiometric slabs in vacuum, at 0 K, with the film strained to the substrate. Indices are on the axes of each space group's standard setting. Each crystal was relaxed beforehand in r²SCAN+rVV10 in VASP. The learned potential PET-MAD ranked its faces and endings, and with D3 chose the arrangement, and but for magnetic metals and some other magnets set the film's thinning and inner displacements and each slab's far face, which DFT holds as they are. r²SCAN+rVV10 in our DFT code (PAW, 480 eV, dipole correction) relaxed up to 6 Å on each side of the interface, and the same atoms of each slab alone, for up to three pairs of endings. The values are those of the pair with the highest work of separation less the cost of its two cuts, which is the potential's less what the bare slabs gain in DFT.", "check_against_measurements": {"summary": "The works were compared with published values for 30 pairs. The 6 pairs of solid elements, whose values rest on estimated surface energies, were 0.27 J/m² off (root mean square), but the 24 of a metal on a carbide, nitride or boride, mostly measured as liquid drops and then raised by 28% (the median by which the solid metals' calculated surface energies exceed their liquids' measured surface tensions), were 1.3 J/m² too high on average, and their differences hardly beat predicting none (1.15 against 1.26 J/m²). The work functions of 41 faces, nearly all of elements, were 0.31 eV off, and 0.11 eV too low on average. Works between other compounds, and the distance, are unchecked. About a fifth of the library was added after this comparison: most of its magnets, ordered alloys and semimetals, every crystal of over 24 atoms, and those with Pr, Nd or a noble gas.", "properties": {"work of separation": {"bar": "missed, with an error in a change of 1.18 J/m², against a bar of 0.45 and 1.44 for predicting no change", "least_change_taken_as_resolved": "1.45 J/m²"}, "contact potential": {"bar": "missed, with an error in a change of 0.41 eV, against a bar of 0.30 and 0.82 for predicting no change", "least_change_taken_as_resolved": "0.45 eV"}}}, "warnings": ["Nothing tests how far the two crystals would react in time, or whether this interface could be grown. Other faces, endings or oxygen contents can give very different values."], "substrate": {"formula": "TaO2", "space_group": "P4_2/mnm", "lattice_lengths_A": [4.948, 4.948, 2.853], "face": "(100)", "cells_in_the_ending": 1, "outer_planes_before_relaxing": "O, Ta at 1.1 Å, O at 2.1 Å, O at 2.5 Å", "on_the_relaxed_bare_face": "each element's outermost atom lies at a depth of 0.0 Å for O and 1.3 Å for Ta", "bare_work_function_eV": 4.6}, "film": {"formula": "Ti3Ge", "space_group": "I-4", "lattice_lengths_A": [10.184, 10.184, 5.129], "face": "(101)", "cells_in_the_ending": 1, "outer_planes_before_relaxing": "Ti₂, TiGe at 0.8 Å, Ti₂Ge at 1.3 Å, Ti at 1.8 Å", "on_the_relaxed_bare_face": "each element's outermost atom lies at a depth of 0.0 Å for Ti and 0.4 Å for Ge", "note": "The lattice lengths are the unstrained crystal's, and the bare levels the strained film's.", "bare_work_function_eV": 3.76}, "fit": "1 cell of Ti₃Ge(101) on 4 of TaO₂(100), with [1-1-1] along [01-2], in 56.5 Å² and 108 atoms; the film is strained by +0.1% and −2.8% in the plane and +1.0% along its normal", "values": {"work_of_separation_J_per_m2": 2.74, "shortest_distance_across_A": 1.91, "contact_potential_eV": -0.84}, "standard_errors": {"work_of_separation_J_per_m2": 0.02, "contact_potential_eV": 0.15, "shortest_distance_across_A": 0.01}, "definitions": {"work_of_separation_J_per_m2": "The energy to part the interface into two relaxed slabs, with the film still strained.", "shortest_distance_across_A": "The shortest distance between an atom of the substrate and one of the film.", "contact_potential_eV": "The film's work function less the substrate's, on the bare faces that join.", "standard_errors": "Rough allowances for tied endings, a field in a slab, charge in r²SCAN's bands or a semimetal's gap on the k-mesh. They aren't statistical, and leave out the method's own error."}, "search": ["the learned potential PET-MAD, with D3's dispersion, relaxed 48 placings of 3 pairs of endings, and has a work of separation of 2.73 J/m² for this one", "TaO₂ ends, before relaxing and in one cell of its face, in O, Ta at 1.1 Å, O at 2.1 Å, O at 2.5 Å", "Ti₃Ge ends, before relaxing and in one cell of its face, in Ti₂, TiGe at 0.8 Å, Ti₂Ge at 1.3 Å, Ti at 1.8 Å"], "other_endings": ["in the same DFT with Ti₃Ge ending in Ge, Ti₂ at 0.7 Å, Ti₃ at 1.2 Å, TiGe at 1.8 Å, which ranks 0.04 J/m² behind: contact potential −0.55 eV and work of separation 2.69 J/m², with a bare work function of 4.05 eV for Ti₃Ge and Ti–O nearest across (its joined cell's furthest atom, of Ge, moved 0.97 Å)", "in the same DFT with Ti₃Ge ending in Ti, TiGe at 0.6 Å, Ti₂Ge at 1.1 Å, Ti at 1.6 Å (the cut goes through a plane of Ti₂, and leaves it partly filled, with Ti), which ranks 0.48 J/m² behind: contact potential −0.85 eV and work of separation 2.30 J/m², with a bare work function of 3.75 eV for Ti₃Ge and Ti–O nearest across (its joined cell's furthest atom, of Ge, moved 1.31 Å; less sure, for a rearranged joined cell)", "another pair of endings ties with the first, in this ranking or in the potential's alone, so its values could have come first"], "bonding": "shortest distance across 1.91 Å (Ti–O, the film's atom first); contacts within 1.17 times their covalent radii and 0.7 Å of both atoms' shortest: Ti–O 17.7 per nm² at 1.91–2.30 Å, Ge–Ta 7.1 per nm² at 2.70–2.92 Å, Ti–Ta 5.3 per nm² at 2.71–2.81 Å", "structure": {"cell_A": [[5.707, 4.948, 0.0], [-5.707, 4.948, 0.0], [0.0, 0.0, 40.32]], "symbols": "O Ta O O Ta O O Ta O O Ta O O Ta O O Ta O O Ta O O Ta O O Ta O O Ta O O Ta O O Ta O O Ta O O Ta O O Ta O O Ta O O Ta O O Ta O O Ta O O Ta O Ge Ti Ti Ti Ti Ti Ti Ge Ti Ti Ti Ge Ge Ti Ti Ti Ge Ti Ti Ti Ti Ti Ti Ge Ti Ti Ti Ge Ge Ti Ti Ti Ge Ti Ti Ti Ti Ti Ti Ge Ti Ti Ti Ge Ge Ti Ti Ti", "substrate_atoms": 60, "positions_from_the_learned_potential_A": [[-1.42, 5.33, 7.31], [-2.85, 4.9, 8.54], [-1.42, 8.56, 9.24], [-2.86, 6.23, 9.89], [-1.43, 7.4, 10.92], [2.85, 3.62, 11.89], [-1.43, 6.05, 12.34], [-2.85, 4.95, 13.38], [4.28, 3.84, 14.37], [-2.88, 6.34, 14.77], [-1.5, 7.38, 15.88], [2.86, 3.64, 16.8], [-1.46, 6.02, 17.29], [-2.93, 4.98, 18.43], [4.28, 3.72, 19.04], [-4.28, 5.33, 7.31], [0.0, 9.84, 8.54], [1.43, 3.62, 9.24], [-0.0, 1.28, 9.89], [1.43, 2.45, 10.92], [-0.0, 3.62, 11.89], [-4.28, 6.05, 12.34], [0.0, 0.0, 13.38], [1.42, 3.84, 14.36], [0.01, 1.42, 14.81], [1.47, 2.5, 15.85], [-0.04, 3.58, 16.77], [-4.26, 6.1, 17.28], [-5.59, 4.92, 18.27], [1.28, 3.47, 19.02], [1.43, 5.33, 7.31], [0.0, 4.9, 8.54], [1.43, 8.56, 9.24], [-0.0, 6.23, 9.89], [1.43, 7.4, 10.92], [-0.0, 8.56, 11.89], [1.42, 6.05, 12.34], [0.0, 4.95, 13.38], [-4.29, 3.84, 14.37], [-0.0, 6.38, 14.81], [1.52, 7.44, 15.86], [-0.01, 8.47, 16.76], [1.33, 6.08, 17.26], [0.01, 4.94, 18.41], [1.56, 8.4, 19.06], [4.28, 5.33, 7.31], [2.86, 4.9, 8.54], [-1.42, 3.62, 9.24], [2.85, 6.23, 9.89], [-1.43, 2.45, 10.92], [-2.86, 3.62, 11.89], [4.28, 6.05, 12.34], [2.85, 4.95, 13.38], [-1.43, 3.82, 14.35], [2.85, 6.33, 14.78], [-1.47, 2.47, 15.89], [-2.81, 3.61, 16.86], [4.3, 6.01, 17.29], [2.74, 5.0, 18.29], [-1.45, 3.86, 19.57], [-0.58, 8.48, 33.01], [2.61, 3.89, 32.43], [1.03, 6.62, 32.14], [-1.72, 6.21, 32.1], [-4.26, 4.7, 31.88], [4.64, 5.87, 31.86], [-0.1, 3.94, 31.34], [-2.56, 2.91, 31.2], [1.87, 2.33, 30.45], [-1.2, 8.36, 30.35], [2.45, 5.32, 30.15], [-0.09, 6.04, 29.94], [-5.26, 5.3, 29.67], [-2.43, 5.02, 29.58], [1.44, 7.9, 29.03], [-1.31, 2.2, 28.9], [2.77, 3.58, 28.28], [0.29, 4.24, 28.03], [-1.17, 6.74, 27.66], [1.54, 1.35, 27.56], [5.0, 4.64, 27.41], [2.49, 6.03, 27.18], [-2.44, 4.03, 26.99], [0.87, 7.83, 26.37], [-0.5, 2.41, 25.99], [2.22, 3.49, 25.73], [0.13, 5.34, 25.49], [-2.4, 6.09, 25.42], [3.97, 5.31, 25.09], [-4.7, 5.12, 24.97], [-0.85, 7.91, 24.51], [2.22, 7.12, 24.32], [0.47, 3.51, 23.67], [-1.98, 4.27, 23.45], [-3.44, 6.71, 22.97], [-0.78, 1.38, 22.92], [2.67, 4.62, 22.87], [0.25, 6.04, 22.7], [1.05, 8.95, 22.52], [-1.32, 7.88, 22.02], [-2.83, 2.82, 20.73], [0.06, 3.34, 20.93], [-1.83, 5.45, 20.91], [-4.56, 5.84, 20.68], [1.64, 5.55, 20.65], [4.34, 5.17, 20.59], [2.79, 2.84, 20.04], [0.06, 7.52, 19.89]], "relaxed_positions_A": [[-1.42, 5.33, 7.31], [-2.85, 4.9, 8.54], [-1.42, 8.56, 9.24], [-2.86, 6.23, 9.89], [-1.43, 7.4, 10.92], [2.85, 3.62, 11.89], [-1.43, 6.05, 12.34], [-2.85, 4.95, 13.38], [4.28, 3.86, 14.4], [-2.88, 6.36, 14.79], [-1.44, 7.36, 15.88], [2.86, 3.55, 16.84], [-1.47, 5.97, 17.25], [-2.93, 4.94, 18.45], [4.29, 3.66, 19.06], [-4.28, 5.33, 7.31], [0.0, 9.84, 8.54], [1.43, 3.62, 9.24], [-0.0, 1.28, 9.89], [1.43, 2.45, 10.92], [-0.0, 3.62, 11.89], [-4.28, 6.05, 12.34], [0.0, 0.0, 13.38], [1.43, 3.87, 14.39], [0.02, 1.41, 14.79], [1.4, 2.49, 15.88], [-0.04, 3.61, 16.82], [-4.23, 6.06, 17.28], [-5.64, 4.95, 18.3], [1.27, 3.58, 19.08], [1.43, 5.33, 7.31], [0.0, 4.9, 8.54], [1.43, 8.56, 9.24], [-0.0, 6.23, 9.89], [1.43, 7.4, 10.92], [-0.0, 8.56, 11.89], [1.42, 6.05, 12.34], [0.0, 4.95, 13.38], [-4.29, 3.86, 14.4], [-0.0, 6.36, 14.78], [1.44, 7.41, 15.86], [-0.01, 8.47, 16.83], [1.37, 6.01, 17.23], [-0.06, 5.0, 18.47], [1.52, 8.39, 19.07], [4.28, 5.33, 7.31], [2.86, 4.9, 8.54], [-1.42, 3.62, 9.24], [2.85, 6.23, 9.89], [-1.43, 2.45, 10.92], [-2.86, 3.62, 11.89], [4.28, 6.05, 12.34], [2.85, 4.95, 13.38], [-1.43, 3.85, 14.37], [2.86, 6.35, 14.79], [-1.41, 2.48, 15.87], [-2.82, 3.54, 16.87], [4.3, 6.0, 17.23], [2.8, 5.0, 18.28], [-1.44, 3.76, 19.55], [-0.56, 8.46, 33.08], [2.63, 3.88, 32.5], [1.05, 6.6, 32.2], [-1.7, 6.19, 32.17], [-4.24, 4.68, 31.95], [4.67, 5.85, 31.93], [-0.08, 3.92, 31.41], [-2.53, 2.9, 31.27], [1.89, 2.32, 30.52], [-1.18, 8.34, 30.42], [2.47, 5.31, 30.22], [-0.07, 6.02, 30.01], [-5.24, 5.28, 29.74], [-2.41, 5.0, 29.65], [1.47, 7.88, 29.1], [-1.29, 2.18, 28.97], [2.79, 3.56, 28.35], [0.31, 4.22, 28.1], [-1.15, 6.73, 27.72], [1.56, 1.34, 27.62], [5.02, 4.62, 27.48], [2.52, 6.01, 27.25], [-2.42, 4.02, 27.05], [0.89, 7.82, 26.44], [-0.47, 2.39, 26.06], [2.24, 3.47, 25.8], [0.16, 5.33, 25.55], [-2.38, 6.07, 25.49], [3.98, 5.29, 25.15], [-4.7, 5.1, 24.99], [-0.81, 7.87, 24.53], [2.21, 7.12, 24.33], [0.49, 3.48, 23.72], [-1.98, 4.26, 23.48], [-3.42, 6.69, 23.02], [-0.74, 1.32, 22.98], [2.69, 4.61, 22.9], [0.25, 6.01, 22.7], [1.04, 8.97, 22.53], [-1.31, 7.88, 22.03], [-2.79, 2.85, 20.8], [0.05, 3.35, 20.98], [-1.83, 5.4, 20.96], [-4.53, 5.89, 20.69], [1.74, 5.57, 20.7], [4.37, 5.16, 20.61], [2.76, 2.9, 20.1], [0.05, 7.46, 19.85]], "largest_force_eV_per_A": 0.046}, "run_times": ["structure search with the learned potential PET-MAD and D3 (108 atoms): 297 s on 16 vCPUs (AMD EPYC).", "r²SCAN+rVV10 relaxation of a slab in our DFT code, 7 runs (48 to 108 atoms): 66 to 522 s each on 16 vCPUs (AMD EPYC, Intel Xeon).", "r²SCAN+rVV10 single point of a slab in our DFT code, 7 runs (48 to 108 atoms): 25 to 469 s each on 16 vCPUs (AMD EPYC, Intel Xeon)."]}